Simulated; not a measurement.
{"formula": "C8H15NO6", "space_group": "P1", "property": "electric field gradients and quadrupole couplings", "method": {"name": "r²SCAN+rVV10", "program": "dft", "known_error": "In our tests on 74 crystals, 83 quadrupole couplings of various elements lay typically 10% from the measured ones, and within 25% four times in five, though small ones can be far off."}, "notes": ["The gradients are for atoms at rest. Vzz is the tensor's principal value of largest size. A coupling is the size of eQVzz/h, for the isotope's tabulated quadrupole moment Q (Stone, IAEA, INDC(NDS)-0833, 2021). A site's number counts its element's sites in the structure's order.", "Our tests had no ²H, and no ¹⁴N in a molecule. Where water or a CH₃, NH₃ or NH₄ group turns, a measured coupling is an average, and can be far smaller.", "The remaining notes are on the crystal's structure and ground state.", "In a crystal of molecules, the gap in r²SCAN+rVV10 was typically 35 to 45% narrower than by G₀W₀ in our tests."], "structure": {"cell": {"a": 5.612, "b": 9.651, "c": 9.497, "alpha": 88.55, "beta": 78.86, "gamma": 81.01}, "sites": [["C", "1a", 0, 0, 0], ["C", "1a", -0.0085, 0.1848, 0.7294], ["C", "1a", 0.1097, 0.8662, 0.0659], ["C", "1a", 0.2395, 0.3153, 0.3671], ["C", "1a", 0.2859, 0.3865, 0.0544], ["C", "1a", 0.4486, 0.4714, 0.7181], ["C", "1a", 0.4809, 0.6603, 0.5375], ["C", "1a", 0.4858, 0.8535, 0.3502], ["C", "1a", 0.5213, 0.4491, 0.0615], ["C", "1a", 0.6276, 0.5543, 0.6234], ["C", "1a", 0.6351, 0.7336, 0.4177], ["C", "1a", 0.6776, 0.0475, 0.6708], ["C", "1a", 0.7738, 0.6247, 0.7127], ["C", "1a", 0.7917, 0.097, 0.7903], ["C", "1a", 0.892, 0.9683, 0.8708], ["C", "1a", 1.0103, 0.2494, 0.356], ["H", "1a", 0.0368, 0.9027, 0.7967], ["H", "1a", 0.0681, 0.2281, 0.813], ["H", "1a", 0.1442, 0.0653, 0.9698], ["H", "1a", 0.1419, 0.1216, 0.6567], ["H", "1a", 0.229, 1.0108, 0.3978], ["H", "1a", 0.3515, 0.7031, 0.0228], ["H", "1a", 0.3139, 0.5415, 0.7933], ["H", "1a", 0.3478, 0.4181, 0.6539], ["H", "1a", 0.3698, 0.7415, 0.6109], ["H", "1a", 0.3546, 0.6082, 0.4909], ["H", "1a", 0.5876, 0.2717, 0.3658], ["H", "1a", 0.5453, 0.3919, 0.7796], ["H", "1a", 0.5346, -0.016, 0.7132], ["H", "1a", 0.6519, 0.7021, 0.7861], ["H", "1a", 0.5953, 0.1359, 0.6133], ["H", "1a", 0.6587, 0.6204, 0.2275], ["H", "1a", 0.646, 0.1621, 0.8648], ["H", "1a", 0.663, 0.0232, 0.1418], ["H", "1a", 0.7564, 0.4803, 0.5491], ["H", "1a", 0.7477, 0.1782, 0.0802], ["H", "1a", 0.7746, 0.7797, 0.4588], ["H", "1a", 0.7463, 0.9045, 0.9074], ["H", "1a", 0.8182, 0.9839, 0.5925], ["H", "1a", 0.8692, 0.5473, 0.777], ["H", "1a", 0.8316, 0.537, 0.338], ["H", "1a", 0.9159, 0.6769, 0.2441], ["H", "1a", 0.9137, 0.6778, 0.6462], ["H", "1a", 0.8804, 0.0857, 0.2051], ["H", "1a", 0.917, 0.2736, 0.6687], ["H", "1a", 0.9432, 0.4325, 0.0482], ["O", "1a", 0.0275, 0.1189, 0.3479], ["O", "1a", 0.0421, 0.8354, 0.1909], ["O", "1a", 0.0928, 0.4813, 0.051], ["O", "1a", 0.2296, 0.4422, 0.3688], ["O", "1a", 0.2797, 0.7899, 0.9735], ["O", "1a", 0.2884, 0.26, 0.0552], ["O", "1a", 0.3265, 0.9319, 0.4459], ["O", "1a", 0.4355, 0.2227, 0.3695], ["O", "1a", 0.5056, 0.5775, 0.0843], ["O", "1a", 0.5184, 0.8722, 0.2209], ["O", "1a", 0.7162, 0.3622, 0.0463], ["O", "1a", 0.8199, 0.3359, 0.3518], ["N", "1a", 0.7686, 0.6345, 0.3006], ["N", "1a", 0.8089, 0.0776, 0.113]], "relaxed_in": "r²SCAN+rVV10", "starting_structure": "a measured one from the Crystallography Open Database"}, "values": {"sites": {"C1": {"Vzz_1e21_V_per_m2": 3.44, "asymmetry": 0.29}, "C2": {"Vzz_1e21_V_per_m2": 0.45, "asymmetry": 0.38}, "C3": {"Vzz_1e21_V_per_m2": 3.75, "asymmetry": 0.71}, "C4": {"Vzz_1e21_V_per_m2": 3.64, "asymmetry": 0.7}, "C5": {"Vzz_1e21_V_per_m2": 3.67, "asymmetry": 0.7}, "C6": {"Vzz_1e21_V_per_m2": 0.42, "asymmetry": 0.19}, "C7": {"Vzz_1e21_V_per_m2": 1.3, "asymmetry": 0.54}, "C8": {"Vzz_1e21_V_per_m2": 3.71, "asymmetry": 0.68}, "C9": {"Vzz_1e21_V_per_m2": 3.64, "asymmetry": 0.18}, "C10": {"Vzz_1e21_V_per_m2": -0.7, "asymmetry": 0.54}, "C11": {"Vzz_1e21_V_per_m2": 3.44, "asymmetry": 0.24}, "C12": {"Vzz_1e21_V_per_m2": 0.51, "asymmetry": 0.2}, "C13": {"Vzz_1e21_V_per_m2": 0.4, "asymmetry": 0.73}, "C14": {"Vzz_1e21_V_per_m2": -0.67, "asymmetry": 0.75}, "C15": {"Vzz_1e21_V_per_m2": 1.23, "asymmetry": 0.32}, "C16": {"Vzz_1e21_V_per_m2": 3.63, "asymmetry": 0.2}, "H1": {"Vzz_1e21_V_per_m2": 2.72, "asymmetry": 0.03, "isotope": "2H", "quadrupole_coupling_size_MHz": 0.188, "highest_NQR_line_MHz": 0.142}, "H2": {"Vzz_1e21_V_per_m2": 2.78, "asymmetry": 0.03, "isotope": "2H", "quadrupole_coupling_size_MHz": 0.192, "highest_NQR_line_MHz": 0.145}, "H3": {"Vzz_1e21_V_per_m2": 2.59, "asymmetry": 0.05, "isotope": "2H", "quadrupole_coupling_size_MHz": 0.179, "highest_NQR_line_MHz": 0.137}, "H4": {"Vzz_1e21_V_per_m2": 2.75, "asymmetry": 0.02, "isotope": "2H", "quadrupole_coupling_size_MHz": 0.19, "highest_NQR_line_MHz": 0.144}, "H5": {"Vzz_1e21_V_per_m2": 2.18, "asymmetry": 0.14, "isotope": "2H", "quadrupole_coupling_size_MHz": 0.151, "highest_NQR_line_MHz": 0.118}, "H6": {"Vzz_1e21_V_per_m2": 2.27, "asymmetry": 0.14, "isotope": "2H", "quadrupole_coupling_size_MHz": 0.157, "highest_NQR_line_MHz": 0.123}, "H7": {"Vzz_1e21_V_per_m2": 2.75, "asymmetry": 0.02, "isotope": "2H", "quadrupole_coupling_size_MHz": 0.19, "highest_NQR_line_MHz": 0.144}, "H8": {"Vzz_1e21_V_per_m2": 2.79, "asymmetry": 0.02, "isotope": "2H", "quadrupole_coupling_size_MHz": 0.193, "highest_NQR_line_MHz": 0.146}, "H9": {"Vzz_1e21_V_per_m2": 2.73, "asymmetry": 0.03, "isotope": "2H", "quadrupole_coupling_size_MHz": 0.189, "highest_NQR_line_MHz": 0.143}, "H10": {"Vzz_1e21_V_per_m2": 2.62, "asymmetry": 0.05, "isotope": "2H", "quadrupole_coupling_size_MHz": 0.181, "highest_NQR_line_MHz": 0.138}, "H11": {"Vzz_1e21_V_per_m2": 1.8, "asymmetry": 0.16, "isotope": "2H", "quadrupole_coupling_size_MHz": 0.124, "highest_NQR_line_MHz": 0.098}, "H12": {"Vzz_1e21_V_per_m2": 2.8, "asymmetry": 0.02, "isotope": "2H", "quadrupole_coupling_size_MHz": 0.193, "highest_NQR_line_MHz": 0.146}, "H13": {"Vzz_1e21_V_per_m2": 2.79, "asymmetry": 0.02, "isotope": "2H", "quadrupole_coupling_size_MHz": 0.193, "highest_NQR_line_MHz": 0.146}, "H14": {"Vzz_1e21_V_per_m2": 2.78, "asymmetry": 0.03, "isotope": "2H", "quadrupole_coupling_size_MHz": 0.192, "highest_NQR_line_MHz": 0.145}, "H15": {"Vzz_1e21_V_per_m2": 2.81, "asymmetry": 0.02, "isotope": "2H", "quadrupole_coupling_size_MHz": 0.194, "highest_NQR_line_MHz": 0.147}, "H16": {"Vzz_1e21_V_per_m2": 2.59, "asymmetry": 0.06, "isotope": "2H", "quadrupole_coupling_size_MHz": 0.179, "highest_NQR_line_MHz": 0.137}, "H17": {"Vzz_1e21_V_per_m2": 2.62, "asymmetry": 0.02, "isotope": "2H", "quadrupole_coupling_size_MHz": 0.181, "highest_NQR_line_MHz": 0.137}, "H18": {"Vzz_1e21_V_per_m2": 2.81, "asymmetry": 0.05, "isotope": "2H", "quadrupole_coupling_size_MHz": 0.195, "highest_NQR_line_MHz": 0.148}, "H19": {"Vzz_1e21_V_per_m2": 2.66, "asymmetry": 0.04, "isotope": "2H", "quadrupole_coupling_size_MHz": 0.184, "highest_NQR_line_MHz": 0.14}, "H20": {"Vzz_1e21_V_per_m2": 2.5, "asymmetry": 0.05, "isotope": "2H", "quadrupole_coupling_size_MHz": 0.173, "highest_NQR_line_MHz": 0.132}, "H21": {"Vzz_1e21_V_per_m2": 2.63, "asymmetry": 0.06, "isotope": "2H", "quadrupole_coupling_size_MHz": 0.181, "highest_NQR_line_MHz": 0.139}, "H22": {"Vzz_1e21_V_per_m2": 2.64, "asymmetry": 0.04, "isotope": "2H", "quadrupole_coupling_size_MHz": 0.183, "highest_NQR_line_MHz": 0.139}, "H23": {"Vzz_1e21_V_per_m2": 2.78, "asymmetry": 0.03, "isotope": "2H", "quadrupole_coupling_size_MHz": 0.192, "highest_NQR_line_MHz": 0.146}, "H24": {"Vzz_1e21_V_per_m2": 2.8, "asymmetry": 0.03, "isotope": "2H", "quadrupole_coupling_size_MHz": 0.193, "highest_NQR_line_MHz": 0.146}, "H25": {"Vzz_1e21_V_per_m2": 2.77, "asymmetry": 0.07, "isotope": "2H", "quadrupole_coupling_size_MHz": 0.191, "highest_NQR_line_MHz": 0.147}, "H26": {"Vzz_1e21_V_per_m2": 2.78, "asymmetry": 0.03, "isotope": "2H", "quadrupole_coupling_size_MHz": 0.192, "highest_NQR_line_MHz": 0.146}, "H27": {"Vzz_1e21_V_per_m2": 2.81, "asymmetry": 0.03, "isotope": "2H", "quadrupole_coupling_size_MHz": 0.194, "highest_NQR_line_MHz": 0.147}, "H28": {"Vzz_1e21_V_per_m2": 2.48, "asymmetry": 0.05, "isotope": "2H", "quadrupole_coupling_size_MHz": 0.171, "highest_NQR_line_MHz": 0.131}, "H29": {"Vzz_1e21_V_per_m2": 2.81, "asymmetry": 0.02, "isotope": "2H", "quadrupole_coupling_size_MHz": 0.194, "highest_NQR_line_MHz": 0.147}, "H30": {"Vzz_1e21_V_per_m2": 1.86, "asymmetry": 0.16, "isotope": "2H", "quadrupole_coupling_size_MHz": 0.129, "highest_NQR_line_MHz": 0.102}, "O1": {"Vzz_1e21_V_per_m2": -12.3, "asymmetry": 0.53, "isotope": "17O", "quadrupole_coupling_size_MHz": 7.62, "highest_NQR_line_MHz": 2.18}, "O2": {"Vzz_1e21_V_per_m2": -14.4, "asymmetry": 0.16, "isotope": "17O", "quadrupole_coupling_size_MHz": 8.94, "highest_NQR_line_MHz": 2.67}, "O3": {"Vzz_1e21_V_per_m2": 11.9, "asymmetry": 0.06, "isotope": "17O", "quadrupole_coupling_size_MHz": 7.35, "highest_NQR_line_MHz": 2.2}, "O4": {"Vzz_1e21_V_per_m2": -15.1, "asymmetry": 0.03, "isotope": "17O", "quadrupole_coupling_size_MHz": 9.37, "highest_NQR_line_MHz": 2.81}, "O5": {"Vzz_1e21_V_per_m2": 12.2, "asymmetry": 0.17, "isotope": "17O", "quadrupole_coupling_size_MHz": 7.57, "highest_NQR_line_MHz": 2.26}, "O6": {"Vzz_1e21_V_per_m2": -15.2, "asymmetry": 0.02, "isotope": "17O", "quadrupole_coupling_size_MHz": 9.39, "highest_NQR_line_MHz": 2.82}, "O7": {"Vzz_1e21_V_per_m2": 12.2, "asymmetry": 0.1, "isotope": "17O", "quadrupole_coupling_size_MHz": 7.56, "highest_NQR_line_MHz": 2.27}, "O8": {"Vzz_1e21_V_per_m2": 11.9, "asymmetry": 0.1, "isotope": "17O", "quadrupole_coupling_size_MHz": 7.34, "highest_NQR_line_MHz": 2.2}, "O9": {"Vzz_1e21_V_per_m2": -13.3, "asymmetry": 0.47, "isotope": "17O", "quadrupole_coupling_size_MHz": 8.21, "highest_NQR_line_MHz": 2.37}, "O10": {"Vzz_1e21_V_per_m2": -14.6, "asymmetry": 0.16, "isotope": "17O", "quadrupole_coupling_size_MHz": 9.04, "highest_NQR_line_MHz": 2.7}, "O11": {"Vzz_1e21_V_per_m2": -11.4, "asymmetry": 0.62, "isotope": "17O", "quadrupole_coupling_size_MHz": 7.07, "highest_NQR_line_MHz": 1.99}, "O12": {"Vzz_1e21_V_per_m2": -11.6, "asymmetry": 0.58, "isotope": "17O", "quadrupole_coupling_size_MHz": 7.18, "highest_NQR_line_MHz": 2.04}, "N1": {"Vzz_1e21_V_per_m2": 2.57, "asymmetry": 0.08, "Vzz_axis": "towards a neighbouring C", "isotope": "14N", "quadrupole_coupling_size_MHz": 1.27, "highest_NQR_line_MHz": 0.979}, "N2": {"Vzz_1e21_V_per_m2": 2.53, "asymmetry": 0.22, "Vzz_axis": "towards a neighbouring C", "isotope": "14N", "quadrupole_coupling_size_MHz": 1.25, "highest_NQR_line_MHz": 1.01}}}, "ground_state": {"method": "r²SCAN+rVV10", "program": "dft", "energy_above_hull_meV_per_atom": 116, "magnetic_order": "none"}, "notes_on_the_results": {"notes": ["By Löwdin's projections, N1's p orbital along the axis of Vzz holds 1.26 electrons, and the two across it 1.41 each on average; N2's p orbital along the axis of Vzz holds 1.26 electrons, and the two across it 1.42 each on average. These counts move charge from anions to cations, so they compare only between sites with like neighbours, and to about 0.03 electron. In our tests an imbalance of under 0.2 electron followed the gradient poorly.", "The remaining notes are on the crystal's structure and ground state.", "Its volume ends 7% smaller than in the measured structure from which it began. The calculation leaves out thermal and zero-point expansion."]}, "run_times": {"this_property": ["r²SCAN+rVV10 single point with electric field gradients (60 atoms, 84 k-points): 35 s on 16 vCPUs (Intel Xeon).", "r²SCAN+rVV10 single point (60 atoms, 84 k-points): 75 s on 16 vCPUs (Intel Xeon).", "Together these used 29 vCPU-minutes."]}}